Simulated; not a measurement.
{"formula": "SrCuAgSb2", "space_group": "I-4m2", "property": "optical response and colour of a metal", "method": {"name": "r²SCAN+rVV10", "program": "dft", "known_error": "In our tests on 21 metals, its reflectance near 633 nm missed the measured one by 4 percentage points in the median, but by 19 to 28 in copper, TiN and AuAl₂, and in an earlier test by 38 in VN."}, "notes": ["The spectrum is that of independent particles, without local fields or spin–orbit coupling. The free electrons' damping isn't calculated, but taken as 0.1 eV. The transitions between bands are smeared by 0.1 eV, and their lifetimes, which would smooth peaks and dips, are left out.", "The lowest plasmon is taken as the first energy at which ε₁ rises through zero with an ε₂ under 2, or under 5 if that zero is sharp. The strongest peak of energy loss can lie far higher. Over 8 eV ε₁ often grazes zero, so the plasmon can be many eV wide, and another zero could have counted. Its energy hasn't been tested against measurement."], "values": {"unscreened_plasma_energy_of_free_electrons_eV": 3.4, "polarisation_of_plasmon_and_onset": "none, as they are those of the mean ε", "lowest_plasmon_eV": 12.78, "interband_onset_eV": null, "reflectance_percent": {"450 nm": 51, "550 nm": 43, "633 nm": 46, "650 nm": 46}, "permittivity_at_633_nm": {"ε1": 2.6, "ε2": 12}, "interband_ε2": {"0.5 eV": 10, "0.75 eV": 14, "1 eV": 17, "1.25 eV": 24, "1.5 eV": 20, "2 eV": 11, "3 eV": 13, "5 eV": 6.1}, "colour_CIELAB": {"L*": 73, "a*": 3, "b*": -6, "C*": 6}, "sunlight_absorbed_by_an_opaque_piece_percent": 53, "daylight_through_a_10_nm_film_percent": 32, "width_of_hyperbolic_range_eV": 0.0, "absorption_of_a_small_sphere_in_water_um2_per_um3": {"400 to 700 nm": 12, "700 to 1350 nm": 5.5}, "mean_interband_ε2_from_800_to_2500_nm": 18}, "structure": {"cell": {"a": 4.559, "c": 11.8}, "sites": [["Sr", "2a", 0, 0, 0], ["Cu", "2c", 0, 0.5, 0.25], ["Ag", "2d", 0, 0.5, 0.75], ["Sb", "4e", 0, 0, 0.3751]], "relaxed_in": "r²SCAN+rVV10", "starting_structure": "a calculated one from the Alexandria database"}, "ground_state": {"method": "r²SCAN+rVV10", "program": "dft", "energy_above_hull_meV_per_atom": 103, "magnetic_order": "none"}, "notes_on_the_results": {"notes": ["A reflectance is a flat surface's at normal incidence, and the colour is that of its mirror reflection in daylight. They and ε are means over polarisations. The film is free-standing, and the sunlight is AM1.5G. The sphere is far smaller than the wavelength, and a value for a range is a mean over photon energy.", "The crystal is so anisotropic that the film is calculated from the whole tensor of ε, and not from its mean. The film's value is the daylight that passes through flat grains which are much wider than the wavelength, averaged over all their orientations, for unpolarised light that falls face on. A single crystal 10 nm thick would pass 30 to 39%, depending on its orientation. A film whose grains are far smaller than its thickness would pass 32%, by Bruggeman's effective medium. We haven't tested either model of the grains against a measured film, and grains of a size between them can give a value outside both.", "The free electrons' plasma energy is 3.40 eV (3.4 across c and 3.5 along c). The mean ε₁ first rises through zero at 0.67 eV, but with an ε₂ of 16 that is too damped to count as a plasmon. The lowest zero that is sharp, or has little loss, is the plasmon at 12.78 eV.", "Up to 8 eV, the mean ε₂ of the transitions between bands has local peaks of 26 at 1.3 eV and 15 at 2.7 eV. It is already over 1 at 0.3 eV, the lowest energy that is looked at, so no onset is given. A clear window, in which it stays under 1 just above the plasmon, is looked for only where the plasmon lies under 5 eV.", "At 633 nm, by axis, ε is 10 + 7.9i across c and −13 + 20i along c. Depending on the polarisation, it reflects 34% across c and 68% along c, a contrast of 34 points.", "Between 0.5 and 5 eV, a small sphere of it in water absorbs with its most prominent peak at 0.80 eV, where its cross-section for each volume is 7.5 μm² per μm³ and ε is −2.3 + 7.9i for the polarisation that absorbs most. By 5 eV that cross-section has risen further, to 88. The sphere's plasmon needs ε₁ near −3.5 and a small ε₂.", "From 1.37 eV to 4.00 eV, ε₁ is negative for one polarisation and positive for another, and that is the widest of several such stretches. But to count as hyperbolic it has to be larger in size than ε₂ in both, and no such range is 0.05 eV wide. Within that stretch it comes nearest at 2.00 eV, where ε is 10 + 7.9i across c and −12 + 18i along c.", "r²SCAN+rVV10 puts the filled d bands of Cu and Ag too high, so any transitions from them begin too low, in a true metal by some tenths of an eV."]}, "run_times": {"this_property": ["r²SCAN+rVV10 single point with independent-particle optics (5 atoms, 512 k-points, 80 bands, k·p interpolation between the k-points): 64 s on 4 vCPUs (Intel Xeon)."]}}